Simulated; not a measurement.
{"formula": "SiSe2", "space_group": "P2_1/c", "property": "point defect", "of": {"defect": "Se on Si's site", "site": ["Si", "4e", 0.3355, 0.1507, 0.7227]}, "method": {"name": "HSE06 supercell at one k-point, with the atoms held where r²SCAN+rVV10 left them after a search in PBEsol, and corrected for its size", "program": "VASP 6.6.1, with our DFT code for the band gap and the permittivities, and pydefect 0.10.1 for the correction"}, "notes": ["Charges from +2 to −2 were calculated, in a supercell of 96 atoms whose images lie 13.7 Å apart. There, at one mean-value k-point, away from Γ, VASP relaxed 22 defect structures with PBEsol, and then, with r²SCAN+rVV10, the best at each charge that the defect held. A relaxation stops, often at its first step in the second functional, once it is predicted to gain under 4 meV more in the first or 8 meV in the second, and that gain is counted. One that runs out of steps may have up to 50 meV left. The size correction (after Kumagai and Oba) uses a static permittivity of 4.4 to 8.0 by axis. Of three sites it is on the one that is lowest at a charge of +2, by 0.10 and 0.85 eV in PBEsol. Its other charges were started only there, and on another site its levels may differ. Of the four sites that Si has, only three were calculated.", "Only the nearest neighbours are listed, so longer bonds may be left out.", "The remaining notes are on the crystal's structure and ground state.", "A crystal with this formula and space group has been made, but this one began from another, predicted structure, and needn't have the same arrangement of atoms.", "The gap in r²SCAN+rVV10 is typically 20 to 30% too narrow, by our tests."], "caution": "Some of these results are doubtful; see the notes after them.", "values": {"host_band_gap_eV": 3.09, "stable_charges": [2, 0, -1, -2], "further_charges_may_be_stable": true, "transition_levels": [{"charges": "+2/0", "above_valence_band_eV": 0.54, "below_conduction_band_eV": 2.54}, {"charges": "0/-1", "above_valence_band_eV": 2.04, "below_conduction_band_eV": 1.04}, {"charges": "-1/-2", "above_valence_band_eV": 2.49, "below_conduction_band_eV": 0.6}]}, "structure": {"cell": {"a": 6.877, "b": 16.45, "c": 11.982, "beta": 90.69}, "sites": [["Si", "4e", 0.1616, 0.1543, 0.2789], ["Si", "4e", 0.1658, 0.5034, 0.2927], ["Si", "4e", 0.3355, 0.1507, 0.7227], ["Si", "4e", 0.336, 0.693, 0.2247], ["Se", "4e", 0.0888, 0.6707, 0.0996], ["Se", "4e", 0.1617, 0.0274, 0.2011], ["Se", "4e", 0.161, 0.2467, 0.1384], ["Se", "4e", 0.2236, 0.1119, 0.8938], ["Se", "4e", 0.281, 0.0347, 0.6219], ["Se", "4e", 0.3324, 0.6092, 0.3757], ["Se", "4e", 0.3379, 0.676, 0.7879], ["Se", "4e", 0.4177, 0.171, 0.3986]], "relaxed_in": "r²SCAN+rVV10", "starting_structure": "a guess, made by putting other elements into another crystal's structure, and relaxing or resizing it with learned potentials"}, "ground_state": {"method": "r²SCAN+rVV10", "program": "our DFT code", "energy_above_hull_meV_per_atom": 0, "magnetic_order": "none"}, "notes_on_the_results": {"notes": ["VASP then ran HSE06 on five of the defect's structures and on the perfect cell, with the atoms held. Those are the states that were stable in r²SCAN or might become so, and the hybrid hasn't tested any other charge. The valence-band top is the perfect cell's highest level, moved by r²SCAN's step from its k-point to the true top, and the gap of 3.1 eV is HSE06's by our DFT code.", "As the Fermi level rises through the gap, the defect's charge goes from +2 to 0, then −1, then −2. (+2/0) lies 0.54 eV above the valence-band top and 2.54 eV below the conduction-band bottom. It takes more than one electron at once, but there the charge +1 lies 0.01 eV higher, so near that a negative U isn't shown. (0/−1) lies 2.04 eV above the valence-band top and 1.04 eV below the conduction-band bottom. (−1/−2) lies 2.49 eV above the valence-band top and 0.60 eV below the conduction-band bottom.", "Counting from the valence-band top, the study from r²SCAN+rVV10's energies, in the same gap, has (+2/+1) at 0.31 eV; (+1/0) at 0.47 eV; (0/−1) at 1.99 eV; (−1/−2) at 2.52 eV.", "At a charge of +2, it has 3 Se at 2.38 to 2.73 Å, where Si had 4 Se at 2.29 Å (of which 1 Se is now 3.11 Å away), and one Se atom has moved 0.9 Å away from the defect's site, and two Se have formed a bond of 2.43 Å. At a charge of 0, it has 4 Se at 2.44 to 2.60 Å, where Si had 4 Se at 2.29 Å, and lies 0.4 Å off the site. At a charge of −1, with one unpaired electron and 84% of the atoms' spin on two Se, it has 3 Se at 2.41 to 2.66 Å, where Si had 4 Se at 2.29 Å (of which 1 Se is now 3.04 Å away), and lies 0.7 Å off the site, and 2 Se atoms have moved 0.6 to 0.7 Å off their sites. At a charge of −2, it has 3 Se at 2.50 to 2.59 Å, where Si had 4 Se at 2.29 Å (of which 1 Se is now 3.40 Å away), and lies 0.7 Å off the site, and one Se atom has moved 1.3 Å off its site.", "HSE06 often makes so wide a gap too narrow, by a few tenths of an eV or, in the widest, by over 2 eV, so levels may lie further from one edge or both than is given, and one just inside the true gap may be missed."], "on_the_method": {"known_error": "This sort of defect wasn't checked systematically, but donors' levels deeper than 0.1 eV were 0.3 eV from measured ones on average, and anion vacancies' 0.5 eV."}}, "run_times": {"this_property": ["Our DFT code, r²SCAN single point, 2 runs (48 atoms): 16 s (8 k-points) and 29 s (36 k-points) on 16 vCPUs (AMD EPYC).", "Our DFT code, r²SCAN single point with band energies, 3 runs (48 atoms): from 18 s (20 k-points, bands at 4 k-points) to 36 s (8 k-points, bands at 28 k-points) on 16 vCPUs (AMD EPYC), summing to 75 s.", "Our DFT code, HSE06 single point with band energies (48 atoms, 4 k-points, bands at 1 k-point): 6.7 min on 32 vCPUs (Intel Xeon).", "Our DFT code, r²SCAN DFPT Γ-point phonons, permittivity and Born charges with their ground state (48 atoms, 12 k-points, 24-point k-mesh for the density and further k-points of its own for the field's response): 7.5 min on 16 vCPUs (AMD EPYC).", "pydefect, finite-size charge corrections, 24 runs: 2 to 5 s each on 4 vCPUs, summing to 57 s.", "Its runs, timed or not, include those on the perfect crystal, and the semilocal search for the defect's structures."]}}